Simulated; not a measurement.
{"formula": "Tl3TaS4", "space_group": "I-43m", "property": "the gap in a hybrid that is tuned to an exact condition in this crystal", "method": {"name": "an optimally tuned hybrid, starting from the crystal as relaxed in r²SCAN+rVV10", "program": "Our DFT code; Quantum ESPRESSO 7.5 and the patched development version 8.0dev_s227 for the tuning; Wannier90 4.0.3", "run_in": "an optimally tuned hybrid with spin–orbit coupling", "in_general": "It is a PBE-based variant of Wing et al.'s hybrid (arXiv:2012.03278). Exact exchange has a share 1/ε∞ at long range. At short range it is tuned until removing an electron from a valence Wannier function costs its level's depth. Elements beyond Ni bring spin–orbit coupling. On 16 simple solids' measured cells, ours missed measured gaps by 0.13 eV on average, 0.4 at worst, allowing for omitted zero-point motion. Quantum ESPRESSO gives the energies, Wannier90 the function, pydefect the images' term and our DFT code the bands. Our own scripts find the share and the function's level and spread, and take spin–orbit coupling and off-mesh edges from a simpler hybrid.", "caveats": ["With r²SCAN's permittivity in place of a hybrid's, this version's gaps lay 0.1 eV under the published method's on average in 16 solids, and 0.3 eV under at most."]}, "notes": ["The crystal as relaxed in r²SCAN+rVV10 was calculated, with no atom moved, in a hybrid based on PBE whose share of exact exchange changes smoothly with the distance between electrons, from one value to another, and is half-way at 1.3 Å. That distance, set by a range parameter of 0.2 per bohr, is held fixed. Quantum ESPRESSO and Wannier90 tuned the share, and our DFT code gave the bands.", "The share at short range was tuned on a Wannier function of the topmost isolated valence bands (12 per formula unit), the one whose mean level was highest in a first trial. Its centre is at S, and its spread is 4.63 Å².", "None of the solids behind this hybrid's stated error has an element beyond Ba, so its error here may be larger."], "structure": {"cell": {"a": 7.652}, "sites": [["Tl", "6b", 0, 0.5, 0.5], ["Ta", "2a", 0, 0, 0], ["S", "8c", 0.1718, 0.1718, 0.1718]], "relaxed_in": "r²SCAN+rVV10", "starting_structure": "a measured one from the Crystallography Open Database"}, "values": {"band_gap_by_the_optimally_tuned_hybrid_in_eV": 2.93, "excess_of_the_least_direct_gap_over_the_band_gap_by_the_optimally_tuned_hybrid_in_eV": 0.26, "tuned_share_of_exact_exchange_at_short_range_in_%": 21.9, "spread_of_the_Wannier_function_that_it's_tuned_on_in_Å²": 4.63}, "notes_on_the_results": {"notes": ["At long range the share is 15.7%, the inverse of the electronic permittivity, which by perturbation theory in r²SCAN is 6.38.", "In exact theory, taking an electron out of the highest filled level costs just that level's depth. A solid's bands are too spread out to show whether a hybrid obeys this, so it is asked of the function. In a cell of 32 atoms, with 0.34 eV added for the hole's periodic images, taking the electron out cost 0.01 eV more than the depth at a share of 21%, and 0.07 eV less than the depth at a share of 26%. A straight line through those gives the tuned share, 21.9%. An error of a tenth in the images' term would move that by 2.1 points.", "Band gap in the tuned hybrid, with spin–orbit coupling: 2.93 eV, indirect, from N to H. The least direct gap is 3.19 eV, at H. Without the coupling the band gap is 3.48 eV."]}, "run_times": {"this_calculation": ["Our DFT code, r²SCAN DFPT permittivity and Born charges with their ground state (8 atoms, 4×4×4 k-mesh, further k-points of its own for the field's response): 15 s on 4 vCPUs (AMD EPYC).", "pydefect, image-charge correction: 3 s on 4 vCPUs (AMD EPYC).", "Our DFT code, PBE-based global hybrid single point with band energies (8 atoms, 4×4×4 k-mesh, bands at 2 k-points): 25 s on 16 vCPUs (Intel Xeon).", "Our DFT code, range-separated hybrid single point (8 atoms, 4×4×4 k-mesh): 10 s on 16 vCPUs (AMD EPYC).", "Our DFT code, r²SCAN+SOC single point with band energies (8 atoms, 3×3×3 k-mesh, with a search for the band edges over many further k-points): 20 s on 16 vCPUs (Intel Xeon).", "Our DFT code, PBE-based global hybrid+SOC single point with band energies (8 atoms, 4×4×4 k-mesh, bands at 1 k-point): 1.8 min on 16 vCPUs (Intel Xeon)."]}}